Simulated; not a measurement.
{"formula": "Ta5Ru", "space_group": "C2/m", "property": "plasma frequency and Fermi velocity", "method": {"name": "r²SCAN", "program": "The DFT code and BoltzTraP2 26.3.1", "known_error": "In our tests on 28 metals, its plasma frequencies missed the measured ones by 13% in the median and were mostly too high, most of all in the magnets Fe and FeSn, at 1.7 and 2.6 times the measured."}, "notes": ["BoltzTraP2 interpolated the bands from 1472 irreducible k-points. The sums over the Fermi surface are at 300 K, without spin–orbit coupling. The plasma frequency is Drude's, unscreened. All electrons are taken to have one mean free path λ, which isn't calculated. Correlations that make electrons heavier are left out."], "values": {"plasma_frequency_eV": 5.88, "rms_fermi_velocity_1e5_m_per_s": 5.81, "resistivity_times_mean_free_path_1e-16_ohm_m2": 8.95, "lowest_plasma_frequency_eV": 4.86, "highest_plasma_frequency_eV": 6.34, "resistivity_times_mean_free_path_along_best_axis_1e-16_ohm_m2": 7.73, "resistivity_times_mean_free_path_along_worst_axis_1e-16_ohm_m2": 13.0}, "structure": {"cell": {"a": 10.308, "b": 3.248, "c": 6.499, "beta": 109.02}, "sites": [["Ta", "2a", 0, 0, 0], ["Ta", "4i", 0.3357, 0, 0.1727], ["Ta", "4i", 0.3379, 0, 0.664], ["Ru", "2c", 0, 0, 0.5]], "relaxed_in": "r²SCAN", "starting_structure": "a calculated one from the Alexandria database"}, "ground_state": {"method": "r²SCAN", "program": "dft", "energy_above_hull_meV_per_atom": 0, "magnetic_order": "none"}, "notes_on_the_results": {"notes": ["The plasma frequency is 6.34 eV along b, 6.32 at 5° from c and 4.86 at 5° from the normal to the bc plane, with a root mean square of 5.88.", "The resistivity times λ is 7.73 × 10⁻¹⁶ Ω m² along b, 7.76 at 3° from c and 13.0 at 3° from the normal to the bc plane, with a harmonic mean of 8.95."]}, "run_times": {"this_property": ["r²SCAN single point with band energies, 5 runs (6 atoms, 480 k-points): from 8 s (bands at 221 k-points) to 18 s (bands at 1,472 k-points) on 16 vCPUs (AMD EPYC), summing to 52 s.", "BoltzTraP2, band interpolation and Boltzmann transport, 3 runs (6 atoms, 7 bands): from 8 s (557 irreducible k-points) to 15 s (1,472 irreducible k-points) on 4 vCPUs (Intel Xeon), summing to 32 s.", "Together these used 16 vCPU-minutes."]}}